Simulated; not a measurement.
{"formula": "Sc2CrB6", "space_group": "Pbam", "property": "magnetic moments under pressure", "method": {"name": "r²SCAN, from cells of slightly less and more volume with the shape and atoms relaxed, at 0 K", "program": "dft", "known_error": "In our tests of r²SCAN on three strongly magnetic metals, the net moment's fall with pressure was within 12% of the measured one in two of them, but three times too small in YFe₂, and in 29 crystals whose d ln m/d ln V was 1 or more, another meta-GGA found no magnetic order in half, and typically differed by a factor of two in the rest."}, "notes": ["The remaining notes are on the crystal's structure and ground state.", "r²SCAN puts the magnetic metals Cr, Fe and Co too low in energy beside many of their compounds, so one that has been made can seem unstable, most of all where that element is among its competing phases.", "r²SCAN can give a metal moments that are too large, or that the real one lacks, and can choose the wrong order."], "caution": "The crystal's structure or ground state is in some doubt; see the notes after the results.", "structure": {"cell": {"a": 8.892, "b": 11.168, "c": 3.38}, "sites": [["Sc", "4g", 0.0572, 0.1299, 0], ["Sc", "4g", 0.1779, 0.4146, 0], ["Cr", "4g", 0.1405, 0.6804, 0], ["B", "4h", 0.0197, 0.2884, 0.5], ["B", "4h", 0.0533, 0.5653, 0.5], ["B", "4h", 0.0991, 0.9727, 0.5], ["B", "4h", 0.1306, 0.8172, 0.5], ["B", "4h", 0.2056, 0.237, 0.5], ["B", "4h", 0.2485, 0.0796, 0.5]], "relaxed_in": "r²SCAN", "starting_structure": "a measured one from the Crystallography Open Database"}, "values": {"log_moment_slope_with_log_volume": 2.02, "hydrostatic_bulk_modulus_GPa": 207}, "ground_state": {"method": "r²SCAN", "program": "dft", "energy_above_hull_meV_per_atom": 1, "magnetic_order": "antiferromagnetic", "kind_of_order_is_decided_in_this_method": false}, "notes_on_the_results": {"notes": ["With 2% less and more volume (steps of 0.02 in ln V), and the shape and atoms relaxed, in the same magnetic order, the pressure changes by +4.30 and −3.98 GPa, which is a bulk modulus of 207 GPa. Each 1% of volume changes a by 0.29%, b by 0.30% and c by 0.41%.", "The integral of the spin density's size, which is 0.25 μB per atom, changes by −4.03% when squeezed and by +4.04% when stretched, so d ln m/d ln V is 2.02.", "The remaining notes are on the crystal's structure and ground state.", "The magnetic order is undecided, since the lowest states are too close to rank with confidence."]}, "run_times": {"this_property": ["r²SCAN relaxation in a fixed cell, 7 runs (72 atoms, 144 k-points, spin-polarised): from 2.1 min (3 steps) to 8.3 min (4 steps) on 16 vCPUs, summing to 25 min."]}}